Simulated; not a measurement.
{"formula": "Sm2Ru2O7", "space_group": "Fd-3m", "property": "altermagnetism and spin splitting", "method": {"name": "r²SCAN", "program": "our DFT code", "known_error": "Its classing of a given order agreed with a second analysis for all 137 antiferromagnets in our tests, so it is as sure as the calculated order and structure."}, "notes": ["These values belong to the calculated collinear order, which may well not be the real one, and another order would have others.", "The class leaves out the moments of the 4f electrons that are held in the core, and so holds only while those have no order of their own.", "The remaining notes are on the crystal's structure and ground state.", "Sm is calculated as trivalent, with its 4f electrons held in the core, so their moment and levels are left out. Its PAW file is pslibrary's, regenerated with an added f projector that was set by agreement with VASP.", "Sm's empty 4f level may really lie below the conduction band, and narrow the gap.", "r²SCAN can choose the wrong magnetic order, or give one to a crystal that really has none."], "caution": "Some of these results are doubtful; see the notes after them.", "values": {"is_altermagnet_without_4f_moments": false, "largest_spin_moment_within_a_sphere_without_4f_moments_μB": 1.17, "best_other_order_less_best_altermagnet_meV_per_magnetic_atom": -0.2}, "structure": {"origin_choice": 2, "cell": {"a": 10.288}, "sites": [["Sm", "16c", 0, 0, 0], ["Ru", "16d", 0.5, 0.5, 0.5], ["O", "8a", 0.125, 0.125, 0.125], ["O", "48f", 0.4171, 0.125, 0.125]], "relaxed_in": "r²SCAN", "starting_structure": "a calculated one from the Materials Project"}, "ground_state": {"method": "r²SCAN", "program": "our DFT code", "energy_above_hull_meV_per_atom": 0, "magnetic_order_without_4f_moments": "antiferromagnetic", "kind_of_order_is_decided_in_this_method": false}, "notes_on_the_results": {"notes": ["In the calculated order, spins are opposed in 2/3 of the Ru–Ru pairs at 3.64 Å. The real crystal's pattern can be another.", "It isn't an altermagnet, since a translation takes one spin's atoms to the other's, which makes the two spins' bands the same at every k-point. Of the orders that were searched, the best altermagnet lies within 1 meV per Ru of it, which is too close to rank. That compares the best order of each sort on the structure and k-points of the search's rougher runs, and so leaves out what each gains by relaxing. The two oppose about the same shares of the near pairs of spins, so a list of orders by those shares may show them as one.", "The remaining notes are on the crystal's structure and ground state.", "The magnetic order is undecided, since the states that were compared may fill their orbitals differently.", "In its magnetic order, a distortion shifts atoms by up to 0.02 Å, which is averaged out in the structure that is given.", "Without a U, the gap in r²SCAN of a compound with moments on an open d shell can be several times too narrow.", "The ground state leaves out spin–orbit coupling, which is strong on Ru, and can change or remove the moments, and with them the order and any gap."]}}